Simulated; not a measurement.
{"formula": "CsGaTe2", "space_group": "C2/c", "property": "band gap under pressure", "method": {"name": "r²SCAN+rVV10, from cells of slightly less and more volume with the shape and atoms relaxed, at 0 K", "program": "dft", "known_error": "In our tests of r²SCAN on nine mostly stiff crystals without moments, the gap's dE/d ln V was on average 1.0 eV from the measured one and its dE/dP 7 meV per GPa, though a soft crystal's error per GPa can be many times that."}, "notes": ["The slopes leave out spin–orbit coupling, which can change them.", "The remaining notes are on the crystal's structure and ground state.", "The gap in r²SCAN+rVV10 is typically 20 to 30% too narrow, by our tests.", "With spin–orbit coupling a gap in r²SCAN+rVV10 is usually too narrow, so it needn't be nearer the real one than the gap without."], "caution": "Some of these results are doubtful; see the notes after them.", "structure": {"cell": {"a": 11.857, "b": 11.857, "c": 17.959, "beta": 99.49}, "sites": [["Cs", "8f", 0.0375, 0.1872, 0.4001], ["Cs", "8f", 0.2143, 0.4374, 0.1067], ["Ga", "8f", 0.1038, 0.1887, 0.6703], ["Ga", "8f", 0.1438, 0.4365, 0.8291], ["Te", "4e", 0, 0.4259, 0.25], ["Te", "4e", 0, 0.9485, 0.25], ["Te", "8f", 0.0433, 0.313, 0.9213], ["Te", "8f", 0.2077, 0.0622, 0.5802], ["Te", "8f", 0.2388, 0.1875, 0.2503]], "relaxed_in": "r²SCAN+rVV10", "starting_structure": "a measured one from the Crystallography Open Database"}, "values": {"gap_slope_with_pressure_meV_per_GPa": null, "gap_slope_with_log_volume_eV": null, "least_direct_gap_slope_with_log_volume_eV": null, "hydrostatic_bulk_modulus_GPa": 21.3}, "ground_state": {"method": "r²SCAN+rVV10", "program": "dft", "energy_above_hull_meV_per_atom": 0, "band_gap_eV": 1.82, "band_gap_with_spin_orbit_eV": 1.69, "magnetic_order": "none"}, "notes_on_the_results": {"notes": ["With 2% less and more volume (steps of 0.02 in ln V), and the shape and atoms relaxed, the pressure changes by +0.45 and −0.40 GPa, which is a bulk modulus of 21.3 GPa. Each 1% of volume changes a by 0.34%, b by 0.34% and c by 0.33%, and the angles too.", "The r²SCAN+rVV10 gap changes by +5 meV when squeezed and by −32 meV when stretched. Those make no single slope. The squeezed side alone gives a dE/d ln V of −0.25 eV and the stretched side −1.59, and neither counts as a result.", "The least direct gap changes by +5 meV when squeezed and by −32 meV when stretched. Those make no single slope. The squeezed side alone gives a dE/d ln V of −0.25 eV and the stretched side −1.59, and neither counts as a result.", "The remaining notes are on the crystal's structure and ground state.", "Only estimates put some other structures of this formula higher, so one may still be lower. They rest partly on a stored DFT result in the DFT code's r²SCAN, shifted by a fit to the scale of the DFT code's r²SCAN+rVV10, and partly on a structure that a learned potential relaxed, and DFT didn't.", "The ground state's band edges weren't searched for again with spin–orbit coupling, so its gap with that may be too wide."]}, "run_times": {"this_property": ["r²SCAN+rVV10 relaxation in a fixed cell, 7 runs (32 atoms, 48 k-points): from 62 s (1 step) to 2.1 min (4 steps) on 16 vCPUs (Intel Xeon), summing to 11 min.", "r²SCAN+rVV10 single point with band energies, 3 runs (32 atoms, 9 k-points, bands at 27 k-points): 36 to 65 s each on 16 vCPUs (Intel Xeon), summing to 2.3 min.", "Together these used 3.5 vCPU-hours."]}}